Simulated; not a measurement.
{"series": "Conductors on both sides of about 3 C atoms per nm²", "what_changes": "the conductor", "about": "These values are gathered from the members' own records, and the series may have further members that aren't given here. A pair of members is compared in the methods that have both. The methods disagree on it if two put it in opposite orders, each by more than any stated margin, and it's otherwise too close to tell if one is within that margin. Signs are counted likewise. A percentage is null where the mean size is within the margin. Agreement between methods doesn't show that they're right.", "quantities": [{"quantity": "the specific resistance at 300 K, in fΩ m²", "methods_and_checks": [{"for": ["Cu(111)", "Al-terminated CuAl2(110)", "Al3Sc(111)", "C54 TiSi2(001)", "Ir(111)", "Mo(110)", "MoSi2(110)", "NiAl(110)", "NiSi(010)", "Rh(111)", "Ru(0001)", "RuAl(110)", "Si-terminated CoSi2(111)", "W(110)"], "about": "Landauer transmission at zero bias between perfect leads, by plane-wave DFT, with every method on one structure. The value is 1/G − (1/G₁ + 1/G₂)/2, where G₁ and G₂ are the ballistic conductances of the two leads alone. A join with foreign atoms is in the lowest form that was found with the conductors' faces free to rearrange, and not as a process would leave it. Leads of one conductor are aligned or twinned, so their clean join has no ordinary grain boundary and little or no resistance, whereas two conductors' has its own. Its values can differ twofold between nearly tied forms, or between repeats. This method missed its lab check. On sharp joins of 27 pairs of elemental metals, the main method differed from the resistances measured in cold, mostly sputtered multilayers by a factor of 1.8 on average, with 16 too high, and several off by over threefold. A magnet counted by a quarter of the sum of its two spins' resistances. Without the 4 pairs that mix most in those samples the mean factor was 1.6. Where two pairs' measurements differ by over 75%, it ordered them rightly 83% of the time. Through a layer of h-BN it was many orders of magnitude under the one measurement, whose transferred sheet may not have been in clean contact. We found no usable measurement for a conducting liner, a residue or a compound's join."}, {"for": ["Co(0001)"], "about": "Landauer transmission at zero bias between perfect leads, by plane-wave DFT, with every method on one structure. The value is 1/G − (1/G₁ + 1/G₂)/2, where G₁ and G₂ are the ballistic conductances of the two leads alone. In a magnet each spin's resistance is found alone, and the two are combined in parallel. A join with foreign atoms is in the lowest form that was found with the conductors' faces free to rearrange, and not as a process would leave it. Leads of one conductor are aligned or twinned, so their clean join has no ordinary grain boundary and little or no resistance, whereas two conductors' has its own. Its values can differ twofold between nearly tied forms, or between repeats. This method missed its lab check. On sharp joins of 27 pairs of elemental metals, the main method differed from the resistances measured in cold, mostly sputtered multilayers by a factor of 1.8 on average, with 16 too high, and several off by over threefold. A magnet counted by a quarter of the sum of its two spins' resistances. Without the 4 pairs that mix most in those samples the mean factor was 1.6. Where two pairs' measurements differ by over 75%, it ordered them rightly 83% of the time. Through a layer of h-BN it was many orders of magnitude under the one measurement, whose transferred sheet may not have been in clean contact. We found no usable measurement for a conducting liner, a residue or a compound's join."}], "members": [{"member": "Cu(111)", "note": "It has 3.0 per nm². From the bottom up, the repeat's layers of atoms around the C are 12 Cu / 12 Cu / 11 Cu + 2 C (over 0.8 Å) / 12 Cu / 12 Cu, with 2.1, 2.1, 2.1 and 2.1 Å between their mean heights. Those foreign atoms have 1 bond to each other. The plane there that the fewest bonds between the leads' atoms cross has 92% as many as in the lower crystal, counting a bond as fading from 2.6 to 2.91 Å. Other forms, in r²SCAN: 0.309 (0.01 J/m² higher) and 0.308 (0.01 J/m² higher).", "r²SCAN": 0.305, "PBEsol": 0.303, "LAK": 0.311}, {"member": "Al-terminated CuAl2(110)", "note": "It has 3.3 per nm². From the bottom up, the repeat's layers of atoms around the C are 3 Al / 6 Cu / 3 Al / 6 Al + 2 C / 3 Al / 6 Cu / 3 Al, with 0.8, 0.7, 1.5, 1.5, 0.7 and 0.8 Å between their mean heights. The plane there that the fewest bonds between the leads' atoms cross has 84% as many as in the lower crystal, counting a bond as fading from 2.63 to 2.94 Å. Other forms, in r²SCAN: 0.693 (0.14 J/m² higher).", "r²SCAN": 0.791, "PBEsol": 0.735, "LAK": 0.807}, {"member": "Al3Sc(111)", "note": "It has 3.5 per nm². From the bottom up, the repeat's layers of atoms around the C are 9 Al + 3 Sc / 9 Al + 3 Sc / 2 C / 9 Al + 3 Sc / 1 C / 9 Al + 3 Sc / 9 Al + 3 Sc, with 2.4, 1.2, 1.2, 1.2, 1.2 and 2.4 Å between their mean heights. The plane there that the fewest bonds between the leads' atoms cross has 96% as many as in the lower crystal, counting a bond as fading from 2.98 to 3.32 Å. Other forms, in r²SCAN: 1.01 (0.01 J/m² higher) and 1.64 (0.03 J/m² higher).", "r²SCAN": 1.13, "PBEsol": 1.1, "LAK": 1.14}, {"member": "C54 TiSi2(001)", "note": "It has 3.4 per nm². From the bottom up, the repeat's layers of atoms around the C are 6 Si + 3 Ti / 6 Si + 3 Ti / 1 C / 1 C / 6 Si + 3 Ti / 6 Si + 3 Ti, with 2.2, 0.9, 0.5, 0.9 and 2.2 Å between their mean heights. The plane there that the fewest bonds between the leads' atoms cross has 71% as many as in the lower crystal, counting a bond as fading from 2.62 to 2.93 Å. Other forms, in r²SCAN: 1.44 (0.05 J/m² higher) and 2.49 (0.10 J/m² higher).", "r²SCAN": 1.42, "PBEsol": 1.44, "LAK": 1.39}, {"member": "Co(0001)"}, {"member": "Ir(111)", "note": "It has 3.5 per nm². From the bottom up, the repeat's layers of atoms around the C are 9 Ir / 9 Ir / 8 Ir + 2 C (over 0.8 Å) / 9 Ir / 9 Ir, with 2.2, 2.3, 2.2 and 2.2 Å between their mean heights. Those foreign atoms have 1 bond to each other. The plane there that the fewest bonds between the leads' atoms cross has 89% as many as in the lower crystal, counting a bond as fading from 2.8 to 3.13 Å. Other forms, in r²SCAN: 0.17 (0.02 J/m² higher) and 0.181 (0.07 J/m² higher).", "r²SCAN": 0.162, "PBEsol": 0.158, "LAK": 0.169, "PBEsol+SOC": 0.178}, {"member": "Mo(110)", "note": "It has 3.6 per nm². From the bottom up, the repeat's layers of atoms around the C are 8 Mo / 8 Mo / 2 C / 8 Mo / 8 Mo, with 2.3, 1.2, 1.2 and 2.2 Å between their mean heights. The plane there that the fewest bonds between the leads' atoms cross has 87% as many as in the lower crystal, counting a bond as fading from 2.81 to 3.14 Å. Other forms, in r²SCAN: 0.41 (0.01 J/m² higher) and 0.506 (0.02 J/m² higher)."}, {"member": "MoSi2(110)", "note": "It has 2.8 per nm². From the bottom up, the repeat's layers of atoms around the C are 8 Si + 4 Mo / 8 Si + 4 Mo / 2 C / 8 Si + 4 Mo / 8 Si + 4 Mo, with 2.3, 1.2, 1.2 and 2.3 Å between their mean heights. Those foreign atoms have 1 bond to each other. The plane there that the fewest bonds between the leads' atoms cross has 75% as many as in the lower crystal, counting a bond as fading from 2.68 to 3.0 Å. In r²SCAN, PBEsol and LAK: a crystal has few channels. Other forms, in r²SCAN: 21.3 (0.14 J/m² higher).", "r²SCAN": 3.89, "PBEsol": 3.41, "LAK": 4.84}, {"member": "NiAl(110)", "note": "It has 3.4 per nm². From the bottom up, the repeat's layers of atoms around the C are 5 Al + 5 Ni / 5 Al + 4 Ni / 5 Ni + 4 Al + 2 C (over 1.0 Å) / 5 Al + 5 Ni / 5 Al + 5 Ni, with 2.0, 2.0, 2.0 and 2.0 Å between their mean heights. Those foreign atoms have 1 bond to each other. The plane there that the fewest bonds between the leads' atoms cross has 94% as many as in the lower crystal, counting a bond as fading from 2.55 to 2.85 Å. Other forms, in r²SCAN: 0.351 (0.01 J/m² higher) and 0.325 (0.02 J/m² higher).", "r²SCAN": 0.331, "PBEsol": 0.322, "LAK": 0.336}, {"member": "NiSi(010)", "note": "It has 3.5 per nm². From the bottom up, the repeat's layers of atoms around the C are 4 Ni + 4 Si / 4 Ni + 4 Si / 3 Ni + 3 Si + 2 C / 4 Ni + 4 Si / 4 Ni + 4 Si, with 1.6, 1.7, 1.7 and 1.6 Å between their mean heights. Those foreign atoms have 1 bond to each other. The plane there that the fewest bonds between the leads' atoms cross has 76% as many as in the lower crystal, counting a bond as fading from 2.33 to 2.6 Å. Other forms, in r²SCAN: 0.82 (0.07 J/m² higher) and 0.834 (0.10 J/m² higher).", "r²SCAN": 1.09, "PBEsol": 1.05, "LAK": 1.11}, {"member": "Rh(111)", "note": "It has 3.6 per nm². From the bottom up, the repeat's layers of atoms around the C are 9 Rh / 9 Rh / 1 C / 9 Rh / 1 C / 9 Rh / 9 Rh, with 2.2, 1.2, 1.1, 1.1, 1.2 and 2.2 Å between their mean heights. The plane there that the fewest bonds between the leads' atoms cross has 93% as many as in the lower crystal, counting a bond as fading from 2.77 to 3.09 Å. Other forms, in r²SCAN: 0.148 (0.06 J/m² higher) and 0.175 (0.12 J/m² higher).", "r²SCAN": 0.124, "PBEsol": 0.123, "LAK": 0.127}, {"member": "Ru(0001)", "note": "It has 3.5 per nm². From the bottom up, the repeat's layers of atoms around the C are 9 Ru / 9 Ru / 2 C / 9 Ru / 9 Ru, with 2.1, 1.2, 1.2 and 2.1 Å between their mean heights. The plane there that the fewest bonds between the leads' atoms cross has 73% as many as in the lower crystal, counting a bond as fading from 2.72 to 3.04 Å. Other forms, in r²SCAN: 0.369 (0.04 J/m² higher).", "r²SCAN": 0.407, "PBEsol": 0.406, "LAK": 0.414}, {"member": "RuAl(110)", "note": "It has 3.2 per nm². From the bottom up, the repeat's layers of atoms around the C are 5 Al + 5 Ru / 5 Al + 5 Ru / 1 C / 5 Al + 5 Ru / 5 Al + 5 Ru / 1 C / 5 Al + 5 Ru / 5 Al + 5 Ru, with 2.1, 1.1, 1.1, 2.1, 1.1, 1.1 and 2.1 Å between their mean heights. The plane there that the fewest bonds between the leads' atoms cross has 97% as many as in the lower crystal, counting a bond as fading from 2.66 to 2.97 Å. Other forms, in r²SCAN: 0.557 (0.02 J/m² higher) and 0.631 (0.04 J/m² higher).", "r²SCAN": 0.478, "PBEsol": 0.442, "LAK": 0.513}, {"member": "Si-terminated CoSi2(111)", "note": "It has 3.3 per nm². From the bottom up, the repeat's layers of atoms around the C are 5 Si / 5 Co / 5 Si / 1 Co / 10 Si + 4 Co + 2 C (over 1.8 Å) / 5 Si / 5 Co / 5 Si, with 0.8, 0.7, 0.8, 1.6, 2.3, 0.7 and 0.8 Å between their mean heights. Those foreign atoms have 1 bond to each other. The plane there that the fewest bonds between the leads' atoms cross has 102% as many as in the lower crystal, counting a bond as fading from 2.37 to 2.65 Å. Other forms, in r²SCAN: 1.15 (0.07 J/m² higher) and 0.923 (0.09 J/m² higher).", "r²SCAN": 1.17, "PBEsol": 1.16, "LAK": 1.17}, {"member": "W(110)", "note": "It has 3.5 per nm². From the bottom up, the repeat's layers of atoms around the C are 8 W / 8 W / 2 C / 8 W / 8 W, with 2.3, 1.2, 1.2 and 2.3 Å between their mean heights. The plane there that the fewest bonds between the leads' atoms cross has 90% as many as in the lower crystal, counting a bond as fading from 2.83 to 3.16 Å. Other forms, in r²SCAN: 0.574 (0.04 J/m² higher) and 0.685 (0.07 J/m² higher).", "r²SCAN": 0.597, "PBEsol": 0.554, "LAK": 0.619, "PBEsol+SOC": 0.684}]}, {"quantity": "the least work of separation that was found, with the foreign atoms free to take either face, in J/m²", "methods_and_checks": ["Plane-wave DFT, at 0 K, with the other methods as single points. A join with foreign atoms is in the lowest form that was found with the conductors' faces free to rearrange, and not as a process would leave it. Leads of one conductor are aligned or twinned, so their clean join has no ordinary grain boundary and little or no resistance, whereas two conductors' has its own. Its values can differ twofold between nearly tied forms, or between repeats. The work of separation is the least that was found for a cut at the join, with the foreign atoms free to take any place on either face, so a fast crack may need more. The leads' atoms only relax after each such move, though that can rebuild a face. None comes from or goes to the bulk on parting, so the faces keep any vacancies of the join. Works of adhesion missed our lab check, on 12 similar pairs, nearly all with Cu. Clean cells at 0 K differed from the measurements, most of which were made hot, by 99% of their size on average (10 too high)."], "members": [{"member": "Cu(111)", "note": "It has 3.0 per nm². From the bottom up, the repeat's layers of atoms around the C are 12 Cu / 12 Cu / 11 Cu + 2 C (over 0.8 Å) / 12 Cu / 12 Cu, with 2.1, 2.1, 2.1 and 2.1 Å between their mean heights. Those foreign atoms have 1 bond to each other. The plane there that the fewest bonds between the leads' atoms cross has 92% as many as in the lower crystal, counting a bond as fading from 2.6 to 2.91 Å.", "r²SCAN": 2.79, "PBEsol": 2.99, "RPBE": 1.94}, {"member": "Al-terminated CuAl2(110)", "note": "It has 3.3 per nm². From the bottom up, the repeat's layers of atoms around the C are 3 Al / 6 Cu / 3 Al / 6 Al + 2 C / 3 Al / 6 Cu / 3 Al, with 0.8, 0.7, 1.5, 1.5, 0.7 and 0.8 Å between their mean heights. The plane there that the fewest bonds between the leads' atoms cross has 84% as many as in the lower crystal, counting a bond as fading from 2.63 to 2.94 Å.", "r²SCAN": 2.21, "PBEsol": 2.41, "RPBE": 1.79}, {"member": "Al3Sc(111)", "note": "It has 3.5 per nm². From the bottom up, the repeat's layers of atoms around the C are 9 Al + 3 Sc / 9 Al + 3 Sc / 2 C / 9 Al + 3 Sc / 1 C / 9 Al + 3 Sc / 9 Al + 3 Sc, with 2.4, 1.2, 1.2, 1.2, 1.2 and 2.4 Å between their mean heights. The plane there that the fewest bonds between the leads' atoms cross has 96% as many as in the lower crystal, counting a bond as fading from 2.98 to 3.32 Å.", "r²SCAN": 2.45, "PBEsol": 2.56, "RPBE": 2.02}, {"member": "C54 TiSi2(001)", "note": "It has 3.4 per nm². From the bottom up, the repeat's layers of atoms around the C are 6 Si + 3 Ti / 6 Si + 3 Ti / 1 C / 1 C / 6 Si + 3 Ti / 6 Si + 3 Ti, with 2.2, 0.9, 0.5, 0.9 and 2.2 Å between their mean heights. The plane there that the fewest bonds between the leads' atoms cross has 71% as many as in the lower crystal, counting a bond as fading from 2.62 to 2.93 Å.", "r²SCAN": 2.85, "PBEsol": 3.23, "RPBE": 2.41}, {"member": "Co(0001)"}, {"member": "Ir(111)", "note": "It has 3.5 per nm². From the bottom up, the repeat's layers of atoms around the C are 9 Ir / 9 Ir / 8 Ir + 2 C (over 0.8 Å) / 9 Ir / 9 Ir, with 2.2, 2.3, 2.2 and 2.2 Å between their mean heights. Those foreign atoms have 1 bond to each other. The plane there that the fewest bonds between the leads' atoms cross has 89% as many as in the lower crystal, counting a bond as fading from 2.8 to 3.13 Å.", "r²SCAN": 4.46, "PBEsol": 4.87, "RPBE": 3.6}, {"member": "Mo(110)", "note": "It has 3.6 per nm². From the bottom up, the repeat's layers of atoms around the C are 8 Mo / 8 Mo / 2 C / 8 Mo / 8 Mo, with 2.3, 1.2, 1.2 and 2.2 Å between their mean heights. The plane there that the fewest bonds between the leads' atoms cross has 87% as many as in the lower crystal, counting a bond as fading from 2.81 to 3.14 Å.", "r²SCAN": 5.44, "PBEsol": 5.74, "RPBE": 4.72}, {"member": "MoSi2(110)", "note": "It has 2.8 per nm². From the bottom up, the repeat's layers of atoms around the C are 8 Si + 4 Mo / 8 Si + 4 Mo / 2 C / 8 Si + 4 Mo / 8 Si + 4 Mo, with 2.3, 1.2, 1.2 and 2.3 Å between their mean heights. Those foreign atoms have 1 bond to each other. The plane there that the fewest bonds between the leads' atoms cross has 75% as many as in the lower crystal, counting a bond as fading from 2.68 to 3.0 Å.", "r²SCAN": 3.21, "PBEsol": 3.67, "RPBE": 2.82}, {"member": "NiAl(110)", "note": "It has 3.4 per nm². From the bottom up, the repeat's layers of atoms around the C are 5 Al + 5 Ni / 5 Al + 4 Ni / 5 Ni + 4 Al + 2 C (over 1.0 Å) / 5 Al + 5 Ni / 5 Al + 5 Ni, with 2.0, 2.0, 2.0 and 2.0 Å between their mean heights. Those foreign atoms have 1 bond to each other. The plane there that the fewest bonds between the leads' atoms cross has 94% as many as in the lower crystal, counting a bond as fading from 2.55 to 2.85 Å.", "r²SCAN": 3.19, "PBEsol": 3.32, "RPBE": 2.56}, {"member": "NiSi(010)", "note": "It has 3.5 per nm². From the bottom up, the repeat's layers of atoms around the C are 4 Ni + 4 Si / 4 Ni + 4 Si / 3 Ni + 3 Si + 2 C / 4 Ni + 4 Si / 4 Ni + 4 Si, with 1.6, 1.7, 1.7 and 1.6 Å between their mean heights. Those foreign atoms have 1 bond to each other. The plane there that the fewest bonds between the leads' atoms cross has 76% as many as in the lower crystal, counting a bond as fading from 2.33 to 2.6 Å. On parting, 1 Si of the leads moved by over 1 Å (up to 3.0), and the work includes whatever that rebuilding gains.", "r²SCAN": 3.44, "PBEsol": 3.65, "RPBE": 2.75}, {"member": "Rh(111)", "note": "It has 3.6 per nm². From the bottom up, the repeat's layers of atoms around the C are 9 Rh / 9 Rh / 1 C / 9 Rh / 1 C / 9 Rh / 9 Rh, with 2.2, 1.2, 1.1, 1.1, 1.2 and 2.2 Å between their mean heights. The plane there that the fewest bonds between the leads' atoms cross has 93% as many as in the lower crystal, counting a bond as fading from 2.77 to 3.09 Å.", "r²SCAN": 4.09, "PBEsol": 4.55, "RPBE": 3.31}, {"member": "Ru(0001)", "note": "It has 3.5 per nm². From the bottom up, the repeat's layers of atoms around the C are 9 Ru / 9 Ru / 2 C / 9 Ru / 9 Ru, with 2.1, 1.2, 1.2 and 2.1 Å between their mean heights. The plane there that the fewest bonds between the leads' atoms cross has 73% as many as in the lower crystal, counting a bond as fading from 2.72 to 3.04 Å.", "r²SCAN": 4.97, "PBEsol": 5.44, "RPBE": 4.19}, {"member": "RuAl(110)", "note": "It has 3.2 per nm². From the bottom up, the repeat's layers of atoms around the C are 5 Al + 5 Ru / 5 Al + 5 Ru / 1 C / 5 Al + 5 Ru / 5 Al + 5 Ru / 1 C / 5 Al + 5 Ru / 5 Al + 5 Ru, with 2.1, 1.1, 1.1, 2.1, 1.1, 1.1 and 2.1 Å between their mean heights. The plane there that the fewest bonds between the leads' atoms cross has 97% as many as in the lower crystal, counting a bond as fading from 2.66 to 2.97 Å.", "r²SCAN": 4.3, "PBEsol": 4.53, "RPBE": 3.58}, {"member": "Si-terminated CoSi2(111)", "note": "It has 3.3 per nm². From the bottom up, the repeat's layers of atoms around the C are 5 Si / 5 Co / 5 Si / 1 Co / 10 Si + 4 Co + 2 C (over 1.8 Å) / 5 Si / 5 Co / 5 Si, with 0.8, 0.7, 0.8, 1.6, 2.3, 0.7 and 0.8 Å between their mean heights. Those foreign atoms have 1 bond to each other. The plane there that the fewest bonds between the leads' atoms cross has 102% as many as in the lower crystal, counting a bond as fading from 2.37 to 2.65 Å.", "r²SCAN": 3.26, "PBEsol": 3.35, "RPBE": 2.53}, {"member": "W(110)", "note": "It has 3.5 per nm². From the bottom up, the repeat's layers of atoms around the C are 8 W / 8 W / 2 C / 8 W / 8 W, with 2.3, 1.2, 1.2 and 2.3 Å between their mean heights. The plane there that the fewest bonds between the leads' atoms cross has 90% as many as in the lower crystal, counting a bond as fading from 2.83 to 3.16 Å.", "r²SCAN": 6.05, "PBEsol": 6.27, "RPBE": 5.29}]}]}